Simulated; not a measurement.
{"formula": "ThReBr", "space_group": "P-3m1", "property": "optical response and colour of a metal", "method": {"name": "r²SCAN+rVV10", "program": "dft", "known_error": "In our tests on 21 metals, its reflectance near 633 nm missed the measured one by 4 percentage points in the median, but by 19 to 28 in copper, TiN and AuAl₂, and in an earlier test by 38 in VN."}, "notes": ["The spectrum is that of independent particles, without local fields or spin–orbit coupling. The free electrons' damping isn't calculated, but taken as 0.1 eV. The transitions between bands are smeared by 0.1 eV, and their lifetimes, which would smooth peaks and dips, are left out.", "A reflectance is a flat surface's at normal incidence, and the colour is that of its mirror reflection in daylight. They and ε are means over polarisations. The film is free-standing and has that mean ε, and the sunlight is AM1.5G. The sphere is far smaller than the wavelength, and a value for a range is a mean over photon energy. The dip is the lowest clear local minimum from 390 to 750 nm, and its place is only rough.", "Local fields would change ε most for light polarised perpendicular to its layers.", "The lowest plasmon is taken as the first energy at which ε₁ rises through zero with an ε₂ under 2, or under 5 if that zero is sharp. The strongest peak of energy loss can lie far higher. Over 8 eV ε₁ often grazes zero, so the plasmon can be many eV wide, and another zero could have counted. Its energy hasn't been tested against measurement."], "values": {"unscreened_plasma_energy_of_free_electrons_eV": 2.25, "least_unscreened_plasma_energy_over_polarisations_eV": 0.1, "polarisation_of_plasmon_and_onset": "across c", "lowest_plasmon_eV": 10.9, "interband_onset_eV": null, "reflectance_percent": {"450 nm": 31, "550 nm": 38, "633 nm": 37, "650 nm": 37}, "permittivity_at_633_nm": {"ε1": 9.7, "ε2": 9.5}, "dip_in_reflectance": {"wavelength_nm": 450, "reflectance_percent": 31}, "interband_ε2": {"0.5 eV": 4.8, "0.75 eV": 15, "1 eV": 15, "1.25 eV": 7.0, "1.5 eV": 6.2, "2 eV": 9.6, "3 eV": 9.2, "5 eV": 7.9}, "colour_CIELAB": {"L*": 68, "a*": -3, "b*": 7, "C*": 7}, "sunlight_absorbed_by_an_opaque_piece_percent": 62, "daylight_through_a_10_nm_film_percent": 39, "width_of_hyperbolic_range_eV": 0.16, "absorption_of_a_small_sphere_in_water_um2_per_um3": {"400 to 700 nm": 11, "700 to 1350 nm": 5.6}, "mean_interband_ε2_from_800_to_2500_nm": 10}, "structure": {"cell": {"a": 4.184, "c": 11.17}, "sites": [["Th", "2c", 0, 0, 0.1861], ["Re", "2d", "1/3", "2/3", 0.0271], ["Br", "2d", "1/3", "2/3", 0.6353]], "relaxed_in": "r²SCAN+rVV10", "starting_structure": "a calculated one from the Alexandria database"}, "ground_state": {"method": "r²SCAN+rVV10", "program": "dft", "energy_above_hull_meV_per_atom": 0, "magnetic_order": "none"}, "notes_on_the_results": {"notes": ["The free electrons' plasma energy is 2.25 eV (2.8 across c and 0.1 along c). The plasmon is given for light polarised across c, where the crystal conducts best. That polarisation's ε₁ first rises through zero at 0.54 eV, but with an ε₂ of 13 that is too damped to count as a plasmon. The lowest zero that is sharp, or has little loss, is the plasmon at 10.90 eV.", "Up to 8 eV, the mean ε₂ of the transitions between bands has 5 peaks, of which the lowest in energy and the most prominent are 15 at 0.9 eV, 11 at 2.2 eV, 13 at 3.8 eV and 11 at 5.2 eV. For light polarised across c, the ε₂ of the transitions between bands is already over 1 at 0.3 eV, the lowest energy that is looked at, so no onset is given. A clear window, in which it stays under 1 just above the plasmon, is looked for only where the plasmon lies under 5 eV.", "At 633 nm, depending on the polarisation, it reflects 40% across c and 31% along c, a contrast of 9 points.", "Between 0.5 and 5 eV, a small sphere of it in water absorbs with its most prominent peak at 4.88 eV, where its cross-section for each volume is 46 μm² per μm³ and ε is 1.3 + 8.4i for the polarisation that absorbs most. The sphere's plasmon needs ε₁ near −3.5 and a small ε₂.", "From 0.3 eV, the lowest energy that is looked at, to 0.46 eV the crystal is hyperbolic: ε₁ is negative for one polarisation and positive for another, and in both larger in size than ε₂. The loss matters least at 0.36 eV, where ε is −42 + 31i across c and 11 + 0.09i along c. Its upper end is set by the negative ε₁, and just beyond it ε is −14 + 14i across c.", "The remaining notes are on the crystal's structure and ground state.", "The crystal's relaxation began in space group C2/m with 6 atoms in the primitive cell, and ended within 0.03 Å of the higher symmetry of space group P-3m1."]}, "run_times": {"this_property": ["r²SCAN+rVV10 single point with independent-particle optics (6 atoms, 384 k-points, 96-point k-mesh for the optics, 117 bands, k·p interpolation between the k-points): 1.8 min on 4 vCPUs (Intel Xeon)."]}}